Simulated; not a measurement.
{"formula": "P2O3F4", "space_group": "Pcca", "property": "relaxed structure and formation energy", "method": {"name": "r²SCAN+rVV10", "program": "dft", "known_error": "On crystals of molecules or chains in our tests, it missed measured formation enthalpies by 0.07 eV per atom and volumes by 3% on average; but in 131 F-rich crystals, r²SCAN+rVV10, mostly without a U, made every volume smaller than the measured one, by 6% on average. Its competing phases and elements may have used any of our builds. Put on one zero, their energies agreed within 0.13 meV per atom in nine of ten, but about one magnetic run in fifty ended in another state."}, "notes": ["A learned potential took the relaxation's first steps, and DFT finished it. No distortion of lower symmetry was looked for, except any that an order of spins or orbitals brings, so the crystal may be unstable against one.", "The hull is built from a list of measured and predicted phases of these elements, in the same method. Most of those were relaxed by a learned potential and then loosely by DFT, which in a few left the potential's cell as it was.", "The cohesive energy is relative to free atoms, and not to free molecules.", "A label such as O1 counts that element's sites, in the structure's order.", "The formation energy is relative to black P (measured enthalpies usually start from red P or else from white P, which lies higher), O₂ molecules and F₂ molecules.", "Our list of phases has no other structure of this formula, so none was compared.", "In a crystal of molecules, the gap in r²SCAN+rVV10 was typically 35 to 45% narrower than by G₀W₀ in our tests."], "values": {"formation_energy_eV_per_atom": -2.539, "energy_above_hull_meV_per_atom": 2, "cohesive_energy_eV_per_atom": 4.67, "band_gap_eV": 6.54, "gap_is_direct": true, "least_direct_gap_eV": 6.54, "density_g_per_cm3": 2.57, "volume_Å3_per_atom": 13.34, "magnetic_order": "none", "dimensions_of_bonding": 0, "is_polar": false, "nearest_neighbours_Å": {"P–O": 1.45, "P–F": 1.53}, "neighbours": {"P": "2 O at 1.45 and 1.57 Å and 2 F at 1.53 Å", "O1": "2 P at 1.57 Å (141° apart)", "O2": "1 P at 1.45 Å", "F1": "1 P at 1.53 Å", "F2": "1 P at 1.53 Å"}, "lowest_mixture_of_other_formulas": [{"formula": "POF3", "space_group": "P-3m1", "share_of_atoms": 0.741, "formation_energy_eV_per_atom": -2.673, "structure_is_from": "Alexandria"}, {"formula": "P2O5", "space_group": "Pnma", "share_of_atoms": 0.259, "formation_energy_eV_per_atom": -2.163, "structure_is_from": "the Materials Project"}], "energy_above_that_mixture_meV_per_atom": 2}, "structure": {"cell": {"a": 12.048, "b": 6.379, "c": 6.247}, "sites": [["P", "8f", 0.1017, 0.1911, 0.1163], ["O", "4c", 0, 0.2742, 0.25], ["O", "8f", 0.1135, 0.0311, 0.5767], ["F", "8f", 0.0917, 0.3323, 0.9196], ["F", "8f", 0.1983, 0.2969, 0.2318]], "relaxed_in": "r²SCAN+rVV10", "before_relaxation": {"source": "a measured one from the Crystallography Open Database", "space_group": "Pcca", "cell": {"a": 12.303, "b": 6.458, "c": 6.489}, "sites": [["P", "8f", 0.1004, 0.1907, 0.1257], ["O", "4c", 0, 0.2718, 0.25], ["O", "8f", 0.111, 0.0269, 0.5884], ["F", "8f", 0.0936, 0.3285, 0.9377], ["F", "8f", 0.193, 0.2916, 0.2409]]}}, "measured": ["Measured at 150 K: a = 12.303 Å, b = 6.458 Å and c = 6.489 Å (Inorganic Chemistry, 2010; COD 4315199). The relaxed volume is 6.9% smaller. In the measured cell, the relaxed fractional coordinates put every atom within 0.13 Å of its measured place."], "notes_on_the_results": {"notes": ["Its volume ends 7% smaller than in the measured structure from which it began. The calculation leaves out thermal and zero-point expansion.", "Through its 2 O and 2 F, P shares a corner with 1 P (P–O–P 141°).", "The strongest bonds, judged by their lengths, form separate P₂O₃F₄ groups, and the shortest contact between those is F–F at 2.80 Å.", "The relaxed crystal is itself among the listed phases, one from the Materials Project, and the Materials Project or the COD lists a sample in its space group.", "No moments survive from a start with parallel spins.", "The band gap is direct, at Γ."]}, "run_times": {"relaxation_and_ground_state": ["The learned potential PET-MAD, first guess at the structure, which DFT may not use (36 atoms): 13 s on 4 vCPUs (Intel Xeon).", "r²SCAN+rVV10 single point (36 atoms, 18 k-points, spin-polarised): 19 s on 4 vCPUs (AMD EPYC 9R45).", "r²SCAN+rVV10 relaxation, 2 runs (36 atoms): 29 s (72 k-points, 2 steps) and 55 s (18 k-points, 10 steps) on 4 vCPUs (Intel Xeon 6975P-C).", "r²SCAN+rVV10 single point with band energies, 2 runs (36 atoms, 18 k-points): 6 s (bands at 4 k-points) and 14 s (bands at 57 k-points) on 16 vCPUs (AMD EPYC).", "Together these used 13 vCPU-minutes."]}}